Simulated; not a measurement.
{"formula": "CsKSb2O4", "space_group": "C2", "property": "band gap", "method": {"name": "HSE06, without phonons or spin–orbit coupling, but for the values that name the coupling", "program": "dft", "known_error": "In our tests on 31 oxides and halides of Zn, Cd, Ga, In, Ge, Sn or Sb, HSE06's gap was nearly always narrower than the measured one, by 0.55 eV on average."}, "notes": ["HSE06's band edges were sought on its k-mesh, at points where the ground state's bands lie at or near their edges, and where its own levels pointed to a narrower gap. So a place that symmetry doesn't fix is usually taken from those bands, and is only rough.", "The change that spin–orbit coupling makes to the gap is from HSE06 made self-consistent with it.", "Coordinates of k are in the reciprocal axes of the conventional cell."], "values": {"band_gap_eV": 3.36, "gap_type": "indirect", "valence_top_at": "near k = (0, 0.44, 0)", "conduction_bottom_at": "near k = (0.2, 1, 0.05)", "least_direct_gap_eV": 3.42, "least_direct_gap_at": "near k = (0.2, 1, 0.05)", "band_gap_with_spin_orbit_eV": 3.35, "least_direct_gap_with_spin_orbit_eV": 3.41}, "structure": {"cell": {"a": 7.865, "b": 9.996, "c": 5.554, "beta": 123.77}, "sites": [["Cs", "2a", 0, 0, 0], ["K", "2b", 0, 0.7253, 0.5], ["Sb", "2a", 0, 0.4193, 0], ["Sb", "2b", 0, 0.2563, 0.5], ["O", "4c", 0.1818, 0.3757, 0.4586], ["O", "4c", 0.1817, 0.2971, 0.9632]], "relaxed_in": "r²SCAN", "starting_structure": "a calculated one from the Open Quantum Materials Database"}, "ground_state": {"method": "r²SCAN", "program": "dft", "energy_above_hull_meV_per_atom": 21, "band_gap_eV": 2.72, "band_gap_with_spin_orbit_eV": 2.7, "magnetic_order": "none"}, "run_times": {"this_property": ["HSE06 single point with band energies, 2 runs (8 atoms): 10 s (3×3×3 k-mesh, bands at 2 k-points) and 33 s (60 k-points, bands at 4 k-points) on 16 vCPUs.", "HSE06+SOC single point with band energies (8 atoms, 3×3×3 k-mesh, bands at 2 k-points): 37 s on 16 vCPUs (AMD EPYC).", "Together these used 21 vCPU-minutes."]}}